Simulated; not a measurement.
{"material": "YSi on ZnO(10-10)", "family": "contacts to zinc oxide and gallium oxide", "design": {"semiconductor": "ZnO", "face": "(10-10)", "contact": "YSi"}, "name": "YSi on ZnO(10-10)", "semiconductor": "ZnO", "semiconductor_face": "(10-10)", "contact": "YSi", "contact_structure": "CrB type", "contact_space_group": "Cmcm", "spin": "none, so any magnetic order is left out", "terminating_element": null, "segregated_element": null, "method": "Periodic cells of alternating semiconductor and contact, each with two interfaces and its own orientation of the contact, which takes the strain. The learned potential PET-MAD chose each cell's endings and arrangement. Our DFT code then relaxed all but the semiconductor's middle in r²SCAN (PAW, 480 eV). A barrier joins r²SCAN's Fermi level to the bulk's HSE06 band edges through the electrostatic potential in that middle, with spin–orbit coupling in the valence edge. It and the interface energy are means of the cell's two interfaces. The interface energy is against the bulk semiconductor and the strained contact, whose strain energy is the learned potential's, at the chemical potentials given, which are in the middle of any range that is left free, and against the pure element for any added atoms. That with no reservoir has each cell at the potentials that favour it least, of those that the two crystals allow. A relaxation has settled once its forces are under 0.12 eV/Å and the next step promises under 0.03 eV, or once they are under 0.35 eV/Å and two steps have gained under 0.03 eV.", "check_against_measurements": {"summary": "This method failed its comparison with measurements on such contacts. Against published electron barriers of 28 contacts on ZnO and β-Ga₂O₃, it was 0.57 eV off (root mean square), and 0.28 eV too low on average. The difference between two contacts was 0.75 eV off, which is worse than the 0.25 eV of predicting none, as it makes barriers vary with the metal far more than measured ones do. Compounds and interface energies are unchecked. That comparison came before the search was made to favour stoichiometric faces, and a rerun of most of its cases was still worse than predicting none. The calculated gaps of ZnO and β-Ga₂O₃ are only 2.50 and 4.19 eV, against a measured 3.35 (as quoted in Allen's thesis, University of Canterbury, 2008) and 4.88 (as quoted by Mock et al., Physical Review B 96, 245205, 2017), so hole barriers are probably too low. So these values are this method's, and aren't known to be a real contact's.", "properties": {}}, "notes": ["every interface is clean and at 0 K; the search lets the outer 3 to 4 Å of each crystal mix, which for a reactive metal can take up most or all of the contact, as that may be only 11 Å thick", "the search is short and can miss the lowest arrangement, and the barriers have no image lowering or band bending", "the k-mesh is shifted to leave out the zone's centre, so states at a band's very edge aren't sampled; a negative barrier means that the Fermi level lies in the band, and its size is rough", "VASP supplied the band edges' small steps from the k-mesh to the true extrema, and the spin–orbit shift", "in choosing the cells, any more or less O than a stoichiometric face has was priced at whichever end of the semiconductor's range of chemical potentials favours it least"], "caution": "Some of these results are doubtful; see the notes after them.", "electron_barrier_eV": -0.51, "hole_barrier_eV": 3.0, "hse06_band_gap_eV": 2.5, "interface_energy_J_per_m2": -1.33, "interface_energy_with_no_reservoir_J_per_m2": -0.32, "values_are": "means over the cells", "cells_without_a_result": 0, "barrier_standard_error_eV": 0.27, "barrier_standard_error_is": "from the 0.27 eV by which such a contact's cells usually scatter", "chemical_potentials_against_the_elements_eV": {"Zn": -1.64, "O": -1.64, "Y": -0.92, "Si": -0.92}, "cells": [{"contact_face": "(001)", "contact_strains_percent": [0.7, -1.0], "area_angstrom2": 67.7, "formula": "O65Si18Y22Zn62", "electron_barrier_eV": -0.51, "hole_barrier_eV": 3.0, "interface_energy_J_per_m2": -1.33, "rough_electron_barriers_at_the_semiconductors_upper_and_lower_faces_from_the_field_in_its_middle_eV": [-0.26, -0.75], "k_mesh": [4, 4, 1], "largest_force_eV_per_angstrom": 0.08, "relaxation_settled": true, "thickest_mixed_layer_angstrom": 3.1, "contact_atoms": 40, "contact_atoms_over_3.6_angstrom_from_the_semiconductors": 19, "structure_from_the_learned_potential": {"lattice_angstrom": [[6.478, 5.226, 0.0], [-6.478, 5.226, 0.0], [4.278, 1.327, 35.252]], "species": ["Si", "Y", "Si", "Si", "Y", "Y", "Zn", "Zn", "O", "Y", "Y", "O", "O", "O", "Zn", "O", "Zn", "Zn", "O", "O", "Zn", "Y", "O", "O", "Zn", "O", "O", "O", "Zn", "Zn", "Zn", "O", "Zn", "O", "O", "Zn", "Zn", "O", "Zn", "Zn", "O", "Zn", "O", "Zn", "O", "Zn", "O", "Zn", "O", "Zn", "O", "Zn", "O", "Zn", "O", "Zn", "O", "Zn", "O", "Zn", "O", "Zn", "O", "Zn", "O", "Zn", "O", "Zn", "O", "Zn", "O", "Zn", "O", "Zn", "O", "Zn", "O", "Zn", "O", "Zn", "O", "Zn", "O", "Zn", "O", "Zn", "O", "Zn", "O", "Zn", "O", "Zn", "O", "Zn", "O", "Zn", "O", "Zn", "O", "Zn", "O", "Zn", "O", "Zn", "Zn", "Zn", "Zn", "O", "O", "O", "O", "Zn", "O", "Zn", "O", "Zn", "O", "O", "Zn", "Zn", "O", "O", "Zn", "Zn", "O", "O", "Y", "Zn", "Zn", "O", "O", "O", "O", "Zn", "Zn", "Zn", "Y", "Si", "Y", "Si", "Y", "O", "Si", "Si", "Si", "Y", "Si", "Y", "Y", "Y", "Y", "Y", "Si", "Si", "Si", "Y", "Y", "Y", "Si", "Si", "Si", "Y", "Y", "Y", "Si", "Si", "Si"], "cartesian_positions_angstrom": [[3.287, 5.701, -12.975], [-0.863, 2.61, -12.97], [-5.349, 5.56, -12.935], [-0.998, 5.575, -12.906], [1.083, 7.867, -12.876], [-3.25, 7.752, -12.367], [-3.228, 4.664, -12.183], [3.43, 7.666, -11.212], [-1.103, 2.209, -10.818], [5.099, 5.208, -10.643], [1.461, 5.284, -10.632], [1.768, 3.089, -10.596], [1.197, 7.647, -10.568], [-1.847, 8.239, -10.57], [-1.89, 5.131, -10.307], [3.277, 5.602, -9.501], [0.274, 2.354, -9.444], [-0.465, 7.469, -9.416], [-0.279, 5.514, -9.306], [0.258, 0.323, -9.236], [-3.334, 7.791, -9.255], [-4.56, 4.123, -9.277], [-3.228, 5.862, -9.018], [0.067, 8.392, -7.706], [3.222, 5.226, -7.574], [0.013, 3.059, -7.615], [-3.355, 3.338, -7.531], [3.256, 3.224, -7.447], [-0.006, 5.034, -7.404], [6.403, 5.21, -7.308], [-3.13, 5.313, -7.112], [1.614, 5.782, -6.593], [-1.707, 2.618, -6.651], [4.778, 5.859, -6.558], [-4.896, 5.817, -6.47], [-1.559, 7.862, -6.535], [1.611, 2.583, -6.511], [-1.466, 5.886, -6.427], [1.614, 7.738, -6.526], [1.624, 5.229, -4.652], [1.616, 3.249, -4.691], [-1.604, 5.179, -4.566], [-1.627, 3.212, -4.76], [4.847, 5.25, -4.641], [-1.603, 8.494, -4.706], [-4.866, 5.19, -4.583], [1.612, 8.441, -4.717], [0.0, 2.62, -3.74], [0.0, 0.64, -3.74], [-3.239, 2.62, -3.74], [3.239, 5.866, -3.74], [3.239, 2.62, -3.74], [-3.239, 5.866, -3.74], [0.0, 7.846, -3.74], [0.0, 5.866, -3.74], [3.239, 5.233, -1.87], [3.239, 3.253, -1.87], [0.0, 5.233, -1.87], [0.0, 3.253, -1.87], [0.0, 0.008, -1.87], [0.0, 8.479, -1.87], [-3.239, 5.233, -1.87], [-3.239, 3.253, -1.87], [1.619, 2.62, -0.935], [-4.858, 5.866, -0.935], [-1.619, 2.62, -0.935], [4.858, 5.866, -0.935], [-1.619, 7.846, -0.935], [-1.619, 5.866, -0.935], [1.619, 7.846, -0.935], [1.619, 5.866, -0.935], [4.858, 5.233, 0.935], [-1.619, 8.479, 0.935], [1.619, 5.233, 0.935], [1.619, 3.253, 0.935], [-4.858, 5.233, 0.935], [1.619, 8.479, 0.935], [-1.619, 5.233, 0.935], [-1.619, 3.253, 0.935], [3.239, 2.62, 1.87], [-3.239, 5.866, 1.87], [0.0, 2.62, 1.87], [0.0, 0.64, 1.87], [0.0, 7.846, 1.87], [0.0, 5.866, 1.87], [-3.239, 2.62, 1.87], [3.239, 5.866, 1.87], [0.0, 0.008, 3.74], [0.0, 8.479, 3.74], [3.239, 5.233, 3.74], [3.239, 3.253, 3.74], [-3.239, 5.233, 3.74], [-3.239, 3.253, 3.74], [0.0, 5.233, 3.74], [0.0, 3.253, 3.74], [-1.619, 7.852, 4.667], [-1.616, 5.871, 4.682], [1.625, 2.619, 4.646], [-4.862, 5.867, 4.679], [1.612, 7.836, 4.632], [1.619, 5.856, 4.697], [-1.617, 2.604, 4.621], [4.858, 5.851, 4.703], [1.577, 5.2, 6.522], [4.884, 5.189, 6.53], [-4.88, 5.208, 6.504], [-1.594, 5.219, 6.511], [-1.61, 3.234, 6.513], [1.587, 8.454, 6.528], [1.652, 3.227, 6.554], [-1.614, 8.443, 6.588], [3.23, 7.807, 7.324], [-3.242, 5.823, 7.44], [0.008, 2.589, 7.398], [3.231, 5.807, 7.487], [-3.228, 7.799, 7.492], [0.006, 0.607, 7.526], [-0.006, 5.839, 7.543], [0.011, 7.828, 7.516], [-3.231, 5.096, 9.21], [-3.261, 3.076, 9.247], [0.025, 3.245, 9.266], [-6.353, 5.227, 9.375], [-0.124, 5.24, 9.406], [0.026, 8.489, 9.402], [3.242, 3.126, 9.458], [3.162, 5.293, 9.578], [-1.623, 2.712, 10.273], [1.51, 2.495, 10.325], [-1.786, 5.783, 10.387], [-4.706, 5.723, 10.407], [5.055, 5.903, 10.441], [1.352, 6.091, 10.449], [-1.506, 7.817, 10.465], [1.662, 8.145, 10.492], [-1.03, 4.228, 12.087], [-3.282, 6.069, 12.236], [-3.154, 3.073, 12.618], [-1.051, 0.903, 12.614], [1.148, 3.183, 12.631], [1.09, 6.187, 12.668], [2.372, 4.417, 12.651], [-1.031, 8.376, 12.785], [1.165, 1.644, 14.5], [-1.101, 6.853, 14.625], [1.123, 9.128, 14.627], [3.308, 6.934, 14.669], [3.286, 3.912, 14.644], [-1.045, 3.919, 14.781], [-1.003, 0.972, 16.564], [-3.223, 6.191, 16.574], [1.116, 6.197, 16.568], [-1.023, 8.458, 16.553], [-3.213, 3.245, 16.579], [1.14, 3.232, 16.585], [-1.061, 3.912, 18.486], [3.317, 3.913, 18.474], [1.125, 9.15, 18.467], [-1.058, 6.887, 18.441], [3.304, 6.884, 18.456], [1.123, 1.656, 18.494], [-1.034, 0.988, 20.416], [-3.212, 6.2, 20.418], [1.13, 6.212, 20.254], [-0.959, 8.447, 20.44], [-3.258, 3.249, 20.473], [1.123, 3.265, 20.37]]}, "structure_relaxed_in_r2scan": {"lattice_angstrom": [[6.478, 5.226, 0.0], [-6.478, 5.226, 0.0], [4.282, 1.36, 35.319]], "species": ["Si", "Y", "Si", "Si", "Y", "Y", "Zn", "Zn", "O", "Y", "Y", "O", "O", "O", "Zn", "O", "Zn", "Zn", "O", "O", "Zn", "Y", "O", "O", "Zn", "O", "O", "O", "Zn", "Zn", "Zn", "O", "Zn", "O", "O", "Zn", "Zn", "O", "Zn", "Zn", "O", "Zn", "O", "Zn", "O", "Zn", "O", "Zn", "O", "Zn", "O", "Zn", "O", "Zn", "O", "Zn", "O", "Zn", "O", "Zn", "O", "Zn", "O", "Zn", "O", "Zn", "O", "Zn", "O", "Zn", "O", "Zn", "O", "Zn", "O", "Zn", "O", "Zn", "O", "Zn", "O", "Zn", "O", "Zn", "O", "Zn", "O", "Zn", "O", "Zn", "O", "Zn", "O", "Zn", "O", "Zn", "O", "Zn", "O", "Zn", "O", "Zn", "O", "Zn", "Zn", "Zn", "Zn", "O", "O", "O", "O", "Zn", "O", "Zn", "O", "Zn", "O", "O", "Zn", "Zn", "O", "O", "Zn", "Zn", "O", "O", "Y", "Zn", "Zn", "O", "O", "O", "O", "Zn", "Zn", "Zn", "Y", "Si", "Y", "Si", "Y", "O", "Si", "Si", "Si", "Y", "Si", "Y", "Y", "Y", "Y", "Y", "Si", "Si", "Si", "Y", "Y", "Y", "Si", "Si", "Si", "Y", "Y", "Y", "Si", "Si", "Si"], "cartesian_positions_angstrom": [[3.276, 5.64, -12.995], [-0.864, 2.609, -12.981], [-5.337, 5.571, -12.958], [-1.005, 5.583, -12.903], [1.073, 7.858, -12.896], [-3.241, 7.748, -12.374], [-3.217, 4.622, -12.218], [3.423, 7.628, -11.235], [-1.11, 2.208, -10.836], [5.103, 5.206, -10.653], [1.448, 5.273, -10.658], [1.773, 3.097, -10.558], [1.2, 7.676, -10.601], [-1.861, 8.246, -10.539], [-1.865, 5.156, -10.35], [3.271, 5.626, -9.532], [0.261, 2.352, -9.465], [-0.444, 7.483, -9.436], [-0.264, 5.535, -9.311], [0.263, 0.326, -9.242], [-3.336, 7.789, -9.248], [-4.541, 4.14, -9.296], [-3.2, 5.86, -9.031], [0.065, 8.406, -7.717], [3.218, 5.237, -7.609], [0.013, 3.069, -7.632], [-3.356, 3.355, -7.541], [3.259, 3.238, -7.444], [-0.006, 5.045, -7.423], [6.404, 5.219, -7.322], [-3.12, 5.325, -7.122], [1.617, 5.791, -6.606], [-1.705, 2.622, -6.669], [4.773, 5.864, -6.572], [-4.894, 5.829, -6.474], [-1.55, 7.874, -6.54], [1.608, 2.593, -6.518], [-1.458, 5.898, -6.425], [1.612, 7.749, -6.539], [1.625, 5.234, -4.672], [1.614, 3.255, -4.686], [-1.603, 5.179, -4.577], [-1.625, 3.212, -4.763], [4.845, 5.255, -4.659], [-1.606, 8.5, -4.698], [-4.867, 5.19, -4.599], [1.611, 8.439, -4.714], [0.0, 2.62, -3.74], [0.0, 0.64, -3.74], [-3.239, 2.62, -3.74], [3.239, 5.866, -3.74], [3.239, 2.62, -3.74], [-3.239, 5.866, -3.74], [0.0, 7.846, -3.74], [0.0, 5.866, -3.74], [3.239, 5.233, -1.87], [3.239, 3.253, -1.87], [0.0, 5.233, -1.87], [0.0, 3.253, -1.87], [0.0, 0.008, -1.87], [0.0, 8.479, -1.87], [-3.239, 5.233, -1.87], [-3.239, 3.253, -1.87], [1.619, 2.62, -0.935], [-4.858, 5.866, -0.935], [-1.619, 2.62, -0.935], [4.858, 5.866, -0.935], [-1.619, 7.846, -0.935], [-1.619, 5.866, -0.935], [1.619, 7.846, -0.935], [1.619, 5.866, -0.935], [4.858, 5.233, 0.935], [-1.619, 8.479, 0.935], [1.619, 5.233, 0.935], [1.619, 3.253, 0.935], [-4.858, 5.233, 0.935], [1.619, 8.479, 0.935], [-1.619, 5.233, 0.935], [-1.619, 3.253, 0.935], [3.239, 2.62, 1.87], [-3.239, 5.866, 1.87], [0.0, 2.62, 1.87], [0.0, 0.64, 1.87], [0.0, 7.846, 1.87], [0.0, 5.866, 1.87], [-3.239, 2.62, 1.87], [3.239, 5.866, 1.87], [0.0, 0.008, 3.74], [0.0, 8.479, 3.74], [3.239, 5.233, 3.74], [3.239, 3.253, 3.74], [-3.239, 5.233, 3.74], [-3.239, 3.253, 3.74], [0.0, 5.233, 3.74], [0.0, 3.253, 3.74], [-1.621, 7.855, 4.687], [-1.615, 5.873, 4.676], [1.628, 2.621, 4.658], [-4.863, 5.868, 4.667], [1.61, 7.834, 4.641], [1.619, 5.855, 4.696], [-1.616, 2.604, 4.632], [4.857, 5.849, 4.7], [1.578, 5.202, 6.537], [4.876, 5.189, 6.542], [-4.879, 5.212, 6.503], [-1.592, 5.227, 6.518], [-1.614, 3.24, 6.508], [1.582, 8.459, 6.521], [1.664, 3.232, 6.546], [-1.618, 8.444, 6.597], [3.224, 7.803, 7.328], [-3.246, 5.836, 7.429], [0.014, 2.601, 7.399], [3.23, 5.806, 7.503], [-3.232, 7.812, 7.539], [0.006, 0.618, 7.51], [-0.009, 5.849, 7.546], [0.013, 7.834, 7.539], [-3.23, 5.094, 9.202], [-3.272, 3.081, 9.235], [0.062, 3.271, 9.243], [-6.345, 5.233, 9.368], [-0.159, 5.26, 9.429], [0.032, 8.506, 9.407], [3.224, 3.165, 9.483], [3.144, 5.326, 9.617], [-1.602, 2.737, 10.214], [1.494, 2.483, 10.342], [-1.823, 5.845, 10.358], [-4.702, 5.713, 10.388], [5.07, 5.941, 10.406], [1.312, 6.1, 10.467], [-1.496, 7.842, 10.489], [1.663, 8.156, 10.519], [-1.021, 4.168, 12.076], [-3.263, 6.053, 12.222], [-3.162, 3.045, 12.609], [-1.015, 0.912, 12.586], [1.131, 3.123, 12.682], [1.114, 6.186, 12.69], [2.308, 4.37, 12.668], [-1.006, 8.397, 12.798], [1.181, 1.649, 14.584], [-1.094, 6.856, 14.636], [1.145, 9.134, 14.646], [3.309, 6.945, 14.656], [3.287, 3.892, 14.647], [-1.059, 3.909, 14.779], [-1.017, 0.978, 16.586], [-3.211, 6.195, 16.599], [1.114, 6.198, 16.568], [-1.014, 8.452, 16.575], [-3.22, 3.224, 16.616], [1.138, 3.241, 16.6], [-1.061, 3.907, 18.526], [3.315, 3.903, 18.52], [1.125, 9.135, 18.501], [-1.052, 6.866, 18.462], [3.306, 6.85, 18.496], [1.12, 1.649, 18.528], [-1.044, 1.018, 20.458], [-3.196, 6.226, 20.462], [1.133, 6.239, 20.319], [-0.956, 8.466, 20.489], [-3.256, 3.268, 20.533], [1.127, 3.246, 20.404]]}}], "notes_on_the_results": {"notes": ["in cell 1 one or more of the contact's atoms have at least four O neighbours, as in their oxide, which the mixed layer's thickness can miss; the barrier is that of this reacted interface", "at electron barriers under 0.37 eV the Fermi level is inside r²SCAN's own conduction band, whose electrons may hold the barrier up", "in its cell the two crystals have mixed, so the interface isn't abrupt: the barrier there is that of the mixed layer found, and not of the contact's own crystal and face, and the interface energy includes the heat of that reaction, as far as this thin cell and short search let it go", "the search could add or remove atoms at the chemical potentials given, as if from a reservoir, and the interface energy includes what that gained; had the two crystals been their only source, with pure elements left over, the same cells would give −0.32 J/m², or less if those elements reacted in turn"]}, "run_times": ["structure search with the learned potential PET-MAD (167 atoms): 663 s on 16 vCPUs (AMD EPYC).", "r²SCAN relaxation in our DFT code (167 atoms): 180 s on 16 vCPUs (Intel Xeon).", "r²SCAN single point in our DFT code (167 atoms): 1,647 s on 16 vCPUs (Intel Xeon)."]}